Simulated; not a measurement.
{"material": "LaPdIn2", "space_group": "Cmcm (63)", "method": "Plane-wave PAW DFT in our DFT code, on a perfect, fully ordered crystal, which may really be disordered, or stable only at another pressure or temperature. The main method, r²SCAN, relaxed it at 0 K within its space group, and searched its primitive cell for a lower electronic or magnetic state. Its Fermi surface is in r²SCAN, PBEsol, LAK (the meta-GGA of Lebeda, Aschebrock and Kümmel), HSE06 and r²SCAN with spin–orbit coupling, all from that structure and any moments, with no further search. Spin–orbit coupling is left out unless it's named. The interpolated bands were cut into sheets at a row of energies, for a thermal mean at 295 K, and Chambers's formula was summed over the electrons' semiclassical orbits on them, without magnetic breakdown. Except in any section on phonons, the scattering isn't calculated. Every state is assumed to have either the same mean free path λ or the same relaxation time, whose size then cancels from the weak-field Hall coefficient. In r²SCAN with spin–orbit coupling the sheets are the program's coarser ones, since the run with the usual ones failed. The Hall tensors for assumed scattering in r²SCAN with spin–orbit coupling, at 295 K, and any bands' parts of them, come instead from further runs, in which our own code summed the weak-field limit of Chambers's formula over the sheets' triangles, with no orbits. Those sheets were cut at the usual accuracy.", "definitions": "The Hall tensor R is that of E = (R B) × J, and is negative for electrons. Its mean is a third of its trace. The Hall density is 1/|eR|, from that mean, and counts the carriers only for a single round pocket. ρλ is the resistivity times an equal path, and its mean is that of the mean conductivity. The Hall mobility is the size of the mean R over the mean resistivity, so in an anisotropic metal it mixes directions. It's left out where the anisotropy is extreme, or puts it above the mobility for every choice of axes. The ballistic conductance is per area of the named plane. x lies along a, y in the plane of a and b, and z at right angles to both.", "tests": "Our tests, as shares of a Hall tensor's largest component (or of 0.5e-10 m³/C, if that is more), for assumed scattering: in the main method, finer meshes and sheets moved about 4,000 metals' tensors at 0 K by a median 0.3%, about one in 100 by over 10%, and the worst by 56%. Our own sum over the triangles stands in for the orbits where the usual sheets failed, where ρλ differs over tenfold between directions, or where the tensors at 0 and 295 K lie very far apart. In PBEsol, VASP with BoltzTraP2 repeated 131 cells of up to 8 atoms within a median 2.5% for equal paths and 5% for equal times, though a tenth were over about 20% off, and the worst 73%. The finer settings moved the mean transverse magnetoresistance at 100 T nm by a median 0.3% of itself and up to 20%, where it's over 0.001%. HSE06's k-mesh is twice as coarse as the others', and neither it nor the phonons' meshes were tested.", "lab_check": "Our Hall coefficients missed their lab check, which was fixed beforehand for equal paths. In 15 nonmagnetic compounds at room temperature, two of them silicides and none an aluminide, the main method's differed from the measured ones by a median 59%, with one sign wrong, and 5 of 14 elements' signs were wrong too. For equal times the compounds' differed by 57%, with no sign wrong. With the phonons' own scattering they differed by 39%, with no sign wrong, in the 14 that gave a value. Most of the measurements are of films or were read off figures, and three doubtful ones were left out. Other studies of three of our worst misses, which we looked for only afterwards, differ from those used by up to tenfold and lie nearer to ours, so these figures may overstate our errors up to twofold.", "series": ["Crystals in Cmcm with 4 In, 2 Pd and 2 X in the primitive cell: Hall coefficients", "Crystals in Cmcm with 4 In, 2 La and 2 X in the primitive cell: Hall coefficients", "Crystals in Cmcm with 2 La, 2 Pd and 4 X in the primitive cell: Hall coefficients"], "doubts": ["Some of these results are doubtful; see the notes after them."], "with_the_phonons'_scattering": "Its phonons weren't calculated, so its stability is unchecked too.", "Hall_coefficient_at_295_K_for_assumed_scattering_1e-10_m3_C": {"r²SCAN": {"equal_mean_free_paths": {"field along a": 1.88, "field along b": 3.09, "field along c": -0.246, "mean": 1.58}, "equal_relaxation_times": {"field along a": 1.26, "field along b": -2.2, "field along c": 3.88, "mean": 0.978}}, "PBEsol": {"equal_mean_free_paths": {"field along a": 0.472, "field along b": 3.52, "field along c": -0.34, "mean": 1.22}, "equal_relaxation_times": {"field along a": 0.217, "field along b": -1.66, "field along c": 3.58, "mean": 0.715}}, "LAK": {"equal_mean_free_paths": {"field along a": 1.74, "field along b": 3.65, "field along c": -0.061, "mean": 1.78}, "equal_relaxation_times": {"field along a": 1.03, "field along b": -2.23, "field along c": 4.18, "mean": 0.996}}, "HSE06": {"equal_mean_free_paths": {"field along a": 1.96, "field along b": 3.74, "field along c": 0.005, "mean": 1.9}, "equal_relaxation_times": {"field along a": 0.791, "field along b": -2.36, "field along c": 3.91, "mean": 0.782}}, "r²SCAN with spin–orbit coupling": {"equal_mean_free_paths": {"field along a": 2.32, "field along b": 3.04, "field along c": -0.302, "mean": 1.68}, "equal_relaxation_times": {"field along a": 0.994, "field along b": -2.0, "field along c": 3.62, "mean": 0.871}}}, "its_mean_for_equal_paths": {"sign": "All 5 methods with a value have it positive, though they share that assumption.", "range_across_methods_1e-10_m3_C": 0.68, "as_percent_of_their_mean_size": 42.0}, "from_that_mean": {"r²SCAN": {"sign": "as of holes", "Hall_density_1e22_per_cm3": 3.96, "Hall_density_per_atom": 0.945, "Hall_mobility_for_each_nm_of_path_cm2_V_s": 0.889}, "PBEsol": {"sign": "as of holes", "Hall_density_1e22_per_cm3": 5.12, "Hall_density_per_atom": 1.22, "Hall_mobility_for_each_nm_of_path_cm2_V_s": 0.715}, "LAK": {"sign": "as of holes", "Hall_density_1e22_per_cm3": 3.51, "Hall_density_per_atom": 0.838, "Hall_mobility_for_each_nm_of_path_cm2_V_s": 0.998}, "HSE06": {"sign": "as of holes", "Hall_density_1e22_per_cm3": 3.28, "Hall_density_per_atom": 0.783, "Hall_mobility_for_each_nm_of_path_cm2_V_s": 1.07}, "r²SCAN with spin–orbit coupling": {"sign": "as of holes", "Hall_density_1e22_per_cm3": 3.71, "Hall_density_per_atom": 0.884, "Hall_mobility_for_each_nm_of_path_cm2_V_s": 0.924}}, "by_band_in_r²SCAN_for_equal_paths": {"about": "The bands near the Fermi level, upwards in energy, but for those with next to no part. Two that a screw axis sticks together on a face of the zone count as one.", "bands": [{"percent_of_the_conductivity": 9.6, "part_of_the_mean_Hall_coefficient_1e-10_m3_C": 1.63}, {"percent_of_the_conductivity": 90.4, "part_of_the_mean_Hall_coefficient_1e-10_m3_C": -0.052}]}, "magnetoresistance": {"about": "The rise of the resistivity in a field, in % and to no finer than 0.001, for equal paths. It depends only on the field times the path. A mean is over fields and currents along x, y and z. These values have no lab check.", "transverse_mean": {"r²SCAN": {"100 T nm": 1.7, "1000 T nm": 40.0}, "PBEsol": {"100 T nm": 1.8, "1000 T nm": 42.0}, "LAK": {"100 T nm": 1.6, "1000 T nm": 39.0}, "HSE06": {"100 T nm": 1.7, "1000 T nm": 39.0}, "r²SCAN with spin–orbit coupling": {"100 T nm": 1.8, "1000 T nm": 47.0}}, "longitudinal_mean": {"r²SCAN": {"100 T nm": 0.85, "1000 T nm": 17.0}, "PBEsol": {"100 T nm": 0.88, "1000 T nm": 20.0}, "LAK": {"100 T nm": 0.76, "1000 T nm": 17.0}, "HSE06": {"100 T nm": 0.81, "1000 T nm": 18.0}, "r²SCAN with spin–orbit coupling": {"100 T nm": 0.74, "1000 T nm": 15.0}}, "in_r²SCAN_at_100_T_nm": {"field along x": {"current along x": 0.97, "current along y": 2.2, "current along z": 2.0}, "field along y": {"current along x": 1.6, "current along y": 0.75, "current along z": 2.4}, "field along z": {"current along x": 0.76, "current along y": 1.3, "current along z": 0.83}}}, "Fermi_surface": {"r²SCAN": {"rho_lambda_1e-16_ohm_m2": {"along a": 18.2, "along b": 17.2, "along c": 17.8, "mean": 17.7}, "mean_speed_1e5_m_s": 3.9, "ballistic_conductance_1e15_S_m2": {"(001)": 0.408, "(100)": 0.401, "(010)": 0.402, "(110)": 0.416, "(101)": 0.415, "(011)": 0.433, "(111)": 0.424}}, "PBEsol": {"rho_lambda_1e-16_ohm_m2": {"along a": 18.0, "along b": 16.2, "along c": 17.0, "mean": 17.0}, "mean_speed_1e5_m_s": 3.76, "ballistic_conductance_1e15_S_m2": {"(001)": 0.428, "(100)": 0.412, "(010)": 0.427, "(110)": 0.43, "(101)": 0.424, "(011)": 0.453, "(111)": 0.435}}, "LAK": {"rho_lambda_1e-16_ohm_m2": {"along a": 18.6, "along b": 17.1, "along c": 17.7, "mean": 17.8}, "mean_speed_1e5_m_s": 3.97, "ballistic_conductance_1e15_S_m2": {"(001)": 0.408, "(100)": 0.39, "(010)": 0.404, "(110)": 0.41, "(101)": 0.41, "(011)": 0.429, "(111)": 0.419}}, "HSE06": {"rho_lambda_1e-16_ohm_m2": {"along a": 18.7, "along b": 16.6, "along c": 18.1, "mean": 17.8}, "mean_speed_1e5_m_s": 4.5, "ballistic_conductance_1e15_S_m2": {"(001)": 0.404, "(100)": 0.39, "(010)": 0.415, "(110)": 0.41, "(101)": 0.408, "(011)": 0.43, "(111)": 0.419}}, "r²SCAN with spin–orbit coupling": {"rho_lambda_1e-16_ohm_m2": {"along a": 18.1, "along b": 17.6, "along c": 18.9, "mean": 18.2}, "mean_speed_1e5_m_s": 3.79, "ballistic_conductance_1e15_S_m2": {"(001)": 0.381, "(100)": 0.398, "(010)": 0.39, "(110)": 0.411, "(101)": 0.407, "(011)": 0.418, "(111)": 0.415}}}, "at_0_K": {"Hall_coefficient_1e-10_m3_C": {"r²SCAN": {"equal_mean_free_paths": {"field along a": 1.38, "field along b": 0.696, "field along c": -0.137, "mean": 0.645}, "equal_relaxation_times": {"field along a": 0.207, "field along b": -6.72, "field along c": 3.57, "mean": -0.98}}}, "largest_change_of_a_component_with_finer_meshes_and_sheets_in_r²SCAN": {"equal_mean_free_paths": {"1e-10_m3_C": 0.002, "percent_of_the_largest_component": 0.1}, "equal_relaxation_times": {"1e-10_m3_C": 0.006, "percent_of_the_largest_component": 0.1}}}, "copper_calculated_likewise": {"Hall_coefficient_at_295_K_1e-10_m3_C": {"with_the_phonons'_scattering": {"r²SCAN": -0.399, "PBEsol": -0.389, "RPBE": -0.477}, "equal_mean_free_paths": {"r²SCAN": -0.357, "PBEsol": -0.358, "LAK": -0.35, "HSE06": -0.375}, "equal_relaxation_times": {"r²SCAN": -0.452, "PBEsol": -0.453, "LAK": -0.444, "HSE06": -0.472}}, "transverse_magnetoresistance_at_100_T_nm_percent": {"r²SCAN": 0.027, "PBEsol": 0.027, "LAK": 0.027, "HSE06": 0.028}}, "structure_in_r²SCAN": {"conventional_cell": {"lengths_A": [4.6785, 10.83, 7.5334], "angles_deg": [90.0, 90.0, 90.0]}, "primitive_vectors_A": [[2.3393, -5.415, 0.0], [2.3393, 5.415, 0.0], [0.0, 0.0, 7.5334]], "fractional_sites": [["La", 0.9245, 0.0755, 0.25], ["La", 0.0755, 0.9245, 0.75], ["Pd", 0.2061, 0.7939, 0.25], ["Pd", 0.7939, 0.2061, 0.75], ["In", 0.6403, 0.3597, 0.0513], ["In", 0.3597, 0.6403, 0.5513], ["In", 0.6403, 0.3597, 0.4487], ["In", 0.3597, 0.6403, 0.9487]]}, "notes_on_the_results": {"doubts": ["In HSE06 the program warned of a possible lower state, with a gap or unpaired spins, though true metals can get that warning too. None was searched for.", "For a field along at least one axis, the Hall coefficient's sign depends on the scattering."]}, "run_times": ["r²SCAN relaxation of the crystal, with a search for lower electronic states, in our DFT code (8 atoms): 405 s on 32 vCPUs (Intel Xeon).", "r²SCAN Fermi sheets at 295 K, with their orbits in a magnetic field, in our DFT code (8 atoms): 223 s on 16 vCPUs (AMD EPYC).", "r²SCAN Fermi sheets at 0 K, with their orbits in a magnetic field, in our DFT code, 2 runs (8 atoms): 26 to 69 s each on 16 vCPUs (AMD EPYC).", "PBEsol Fermi sheets at 295 K, with their orbits in a magnetic field, in our DFT code (8 atoms): 129 s on 16 vCPUs (AMD EPYC).", "LAK Fermi sheets at 295 K, with their orbits in a magnetic field, in our DFT code (8 atoms): 206 s on 16 vCPUs (Intel Xeon).", "HSE06 Fermi sheets at 295 K, with their orbits in a magnetic field, in our DFT code (8 atoms): 327 s on 16 vCPUs (AMD EPYC).", "r²SCAN with spin–orbit coupling Fermi sheets at 295 K, with their orbits in a magnetic field, in our DFT code, in which at least one calculation stopped for want of memory: 254 s on 16 vCPUs (Intel Xeon).", "r²SCAN with spin–orbit coupling Fermi sheets at 295 K, with their orbits in a magnetic field, in our DFT code (8 atoms): 67 s on 16 vCPUs (AMD EPYC).", "r²SCAN with spin–orbit coupling Fermi sheets at 295 K, for the sum over their triangles, in our DFT code (8 atoms): 515 s on 16 vCPUs (AMD EPYC)."]}